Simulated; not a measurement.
{"formula": "La10Sb3Te3", "space_group": "P-62m", "property": "relaxed structure and formation energy", "method": {"name": "r²SCAN+rVV10", "program": "dft", "known_error": "On compounds with a large volume per atom in our tests, it missed measured formation enthalpies by 0.06 eV per atom and volumes by 1.7% on average. Its competing phases and elements may have used any of our builds. Put on one zero, their energies agreed within 0.13 meV per atom in nine of ten, but about one magnetic run in fifty ended in another state."}, "notes": ["A learned potential took the relaxation's first steps, and DFT finished it. No distortion of lower symmetry was looked for, except any that an order of spins or orbitals brings, so the crystal may be unstable against one.", "The values with spin–orbit coupling rest on a further run, with no atom moved. All the others leave it out.", "The hull is built from a list of measured and predicted phases of these elements, in the same method. Most of those were relaxed by a learned potential and then loosely by DFT, which in a few left the potential's cell as it was.", "The states at the Fermi level are averaged over about 0.1 eV.", "A label such as La1 counts that element's sites, in the structure's order.", "The formation energy is relative to double hcp La, rhombohedral Sb and trigonal Te.", "Our list of phases has no other structure of this formula, so none was compared."], "values": {"formation_energy_eV_per_atom": -1.276, "energy_above_hull_meV_per_atom": 31, "cohesive_energy_eV_per_atom": 4.91, "band_gap_eV": 0.0, "states_at_fermi_level_per_eV_per_atom": 0.7, "unenhanced_sommerfeld_coefficient_mJ_per_K2_per_mol_of_atoms": 1.65, "density_g_per_cm3": 6.87, "volume_Å3_per_atom": 32.28, "magnetic_order": "none", "formation_energy_with_spin_orbit_eV_per_atom": -1.274, "band_gap_with_spin_orbit_eV": 0.0, "states_at_fermi_level_with_spin_orbit_per_eV_per_atom": 0.7, "dimensions_of_bonding": 3, "is_polar": false, "nearest_neighbours_Å": {"La–Te": 3.22, "La–Sb": 3.23, "La–La": 3.25}, "neighbours": {"La1": "3 Sb (2 at 3.23 and 1 at 3.43 Å), 2 Te at 3.49 Å and 8 La (4 at 3.95 and 4 at 4.10 Å)", "La2": "3 Te (2 at 3.22 and 1 at 3.43 Å), 2 Sb at 3.49 Å and 8 La (4 at 3.96 and 4 at 4.10 Å)", "La3": "8 La (2 at 3.25 to 3.31 and 6 at 3.95 to 3.96 Å), 3 Sb at 3.38 Å and 3 Te at 3.40 Å", "Sb": "9 La at 3.23 to 3.49 Å", "Te": "9 La at 3.22 to 3.49 Å"}, "lowest_mixture_of_other_formulas": [{"formula": "La2Sb", "space_group": "I4/mmm", "share_of_atoms": 0.5, "formation_energy_eV_per_atom": -1.091, "structure_is_from": "the Materials Project"}, {"formula": "La2Te", "space_group": "I4/mmm", "share_of_atoms": 0.25, "formation_energy_eV_per_atom": -1.236, "structure_is_from": "Alexandria"}, {"formula": "La6SbTe5", "space_group": "C2/m", "share_of_atoms": 0.25, "formation_energy_eV_per_atom": -1.808, "structure_is_from": "Alexandria"}], "energy_above_that_mixture_meV_per_atom": 31}, "structure": {"cell": {"a": 9.535, "c": 6.56}, "sites": [["La", "3f", 0.257, 0, 0], ["La", "3g", 0.7426, 0, 0.5], ["La", "4h", "1/3", "2/3", 0.2478], ["Sb", "3f", 0.6167, 0, 0], ["Te", "3g", 0.3827, 0, 0.5]], "relaxed_in": "r²SCAN+rVV10", "before_relaxation": {"source": "a calculated one from the Alexandria database", "space_group": "P-62m", "cell": {"a": 9.539, "c": 6.602}, "sites": [["La", "3f", 0.2565, 0, 0], ["La", "3g", 0.743, 0, 0.5], ["La", "4h", "1/3", "2/3", 0.2479], ["Sb", "3f", 0.6155, 0, 0], ["Te", "3g", 0.3835, 0, 0.5]]}}, "notes_on_the_results": {"notes": ["Through its 2 Te, La1 shares corners with 16 La (La–Te–La 70 to 140°). Through its 3 Te, La2 shares edges with 4 La, and corners with 16 La (La–Te–La 75 to 141°). Through its 3 Te, La3 shares a face with 1 La, edges with 3 La, and corners with 15 La (La–Te–La 70 to 142°). That count leaves out Sb.", "The relaxed crystal is itself among the listed phases, one from Alexandria.", "No lower state came from starting with parallel or opposed spins. The first, coarse run had moments, which died in the relaxation."]}, "run_times": {"relaxation_and_ground_state": ["The learned potential PET-MAD, first guess at the structure, which DFT may not use (16 atoms): 10 s on 4 vCPUs (Intel Xeon).", "r²SCAN+rVV10 single point, 2 runs (spin-polarised): 21 s (16 atoms, 36 k-points) and 37 s (32 atoms, 48 k-points, light settings) on 16 vCPUs.", "r²SCAN+rVV10 single point, 8 runs (16 atoms): from 33 s (96 k-points, light settings) to 4.2 min (96 k-points, spin-polarised, light settings) on 4 vCPUs, summing to 15 min.", "r²SCAN+rVV10 single point (32 atoms, 48 k-points, spin-polarised, light settings): 4 s on one H100 GPU.", "r²SCAN+rVV10 relaxation (16 atoms, 96 k-points, spin-polarised, 5 steps): 50 s on 16 vCPUs (AMD EPYC).", "r²SCAN+rVV10 relaxation (16 atoms, 96 k-points, spin-polarised, 5 steps): 4.5 min on 4 vCPUs (Intel Xeon 6975P-C).", "r²SCAN+rVV10 single point with band energies (16 atoms, 96 k-points, bands at 68 k-points): 4 s on one H100 GPU.", "r²SCAN+rVV10 single point with density of states (16 atoms, 45 k-points, 360-point k-mesh for the density of states): 38 s on 4 vCPUs (AMD EPYC 9R05).", "r²SCAN+rVV10+SOC single point with density of states (16 atoms, 45 k-points, 360-point k-mesh for the density of states): 1.8 min on 16 vCPUs (AMD EPYC).", "Together these used 2.3 vCPU-hours and 9 s of an H100."]}}